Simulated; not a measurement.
{"formula": "Cu3Sn", "space_group": "Fm-3m", "property": "electron–phonon coupling and superconductivity", "method": {"name": "An attempt at harmonic phonons and their coupling to the electrons by linear response in PBEsol, with spin–orbit coupling", "program": "dft", "known_error": "In our tests on 11 heavy superconductors it gave 0.4 to 3.4 times the measured transition temperatures, and typically 0.8 times."}, "notes": ["The second relaxation has no spin–orbit coupling.", "It's in PBEsol since the DFT code's linear response in r²SCAN doesn't take spin–orbit coupling.", "The remaining notes are on the crystal's structure and ground state.", "r²SCAN puts grey tin, the reference for Sn, about 0.1 eV per atom too far below white tin, the metal (against the real difference in Mehl et al., arXiv:2010.07168). So a metal's formation energy can be about 0.1 eV too high for each Sn atom, as our fit to measured intermetallics also finds, with a wide scatter. That changes its energy above the hull only where elemental Sn is a competing phase."], "caution": "The crystal's structure or ground state is in some doubt; see the notes after the results.", "values": {"electron_phonon_coupling_lambda": null, "superconducting_temperature_K": null}, "structure": {"cell": {"a": 6.082}, "sites": [["Cu", "4a", 0, 0, 0], ["Cu", "8c", 0.25, 0.25, 0.25], ["Sn", "4b", 0.5, 0.5, 0.5]], "relaxed_in": "r²SCAN", "starting_structure": "a calculated one from the Materials Project"}, "ground_state": {"method": "r²SCAN", "program": "dft", "energy_above_hull_meV_per_atom": 89, "magnetic_order": "none"}, "notes_on_the_results": {"notes": ["No value is given. In PBEsol it has an imaginary harmonic phonon, of 5.2i meV at q = (0.67, 0, 0) in the reciprocal axes of the cell that is given. The crystal may distort, or be held by its atoms' own motion, or the functional may be wrong. Over the two modes of that frequency, Cu has 77% of the atoms' mean square displacement and Sn 23%. Of the mean square motion between Cu and its nearest neighbours (Cu and Sn), 7% is along the bonds and the rest across them. The run stops at the first phonon past about 2.5i meV, so any that it hadn't reached may be more strongly imaginary. For the linear response, the crystal was first relaxed again in PBEsol, where its volume is 1.4% smaller.", "The remaining notes are on the crystal's structure and ground state.", "Another structure of this formula, one from the Materials Project in space group P6_3/mmc, lies 62 meV per atom below the crystal."]}, "run_times": {"this_property": ["PBEsol single point (4 atoms, 6×6×6 k-mesh): 3 s on 4 vCPUs (AMD EPYC).", "PBEsol relaxation, 2 runs (4 atoms, 5 steps): 8 s (9×9×9 k-mesh) and 11 s (16×16×16 k-mesh) on 4 vCPUs (AMD EPYC).", "PBEsol+SOC DFPT electron–phonon coupling with its ground state, Boltzmann resistivity and Eliashberg equations, stopped early after an imaginary phonon (4 atoms, 9×9×9 k-mesh, 3×3×3 q-mesh): 5.0 min on 60 vCPUs (Intel Xeon).", "Together these used 5.1 vCPU-hours."]}}